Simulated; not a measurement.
{"formula": "SrAgGaF6", "space_group": "P-31c", "property": "electric field gradients and quadrupole couplings", "method": {"name": "r²SCAN", "program": "dft", "known_error": "In our tests on 74 crystals, 83 quadrupole couplings of various elements lay typically 10% from the measured ones, and within 25% four times in five, though small ones can be far off."}, "notes": ["The gradients are for atoms at rest. Vzz is the tensor's principal value of largest size. A coupling is the size of eQVzz/h, for the isotope's tabulated quadrupole moment Q (Stone, IAEA, INDC(NDS)-0833, 2021).", "The remaining notes are on the crystal's structure and ground state.", "r²SCAN puts Cu's and Ag's filled d levels too high, so such a compound's gap is typically 1 to 2 eV too narrow, and can close."], "structure": {"cell": {"a": 5.975, "c": 8.471}, "sites": [["Ag", "2b", 0, 0, 0], ["Sr", "2c", "1/3", "2/3", 0.25], ["Ga", "2d", "2/3", "1/3", 0.25], ["F", "12i", 0.0683, 0.4009, 0.6272]], "relaxed_in": "r²SCAN", "starting_structure": "a calculated one from the Alexandria database"}, "values": {"sites": {"Ag": {"Vzz_1e21_V_per_m2": 6.0, "asymmetry": 0.0}, "Sr": {"Vzz_1e21_V_per_m2": 7.93, "asymmetry": 0.0, "isotope": "87Sr", "quadrupole_coupling_size_MHz": 58.5, "highest_NQR_line_MHz": 9.75}, "Ga": {"Vzz_1e21_V_per_m2": 1.73, "asymmetry": 0.0, "Vzz_axis": "along c", "isotope": "69Ga", "quadrupole_coupling_size_MHz": 7.14, "highest_NQR_line_MHz": 3.57}, "F": {"Vzz_1e21_V_per_m2": 8.67, "asymmetry": 0.36}}}, "ground_state": {"method": "r²SCAN", "program": "dft", "energy_above_hull_meV_per_atom": 68, "magnetic_order": "none"}, "notes_on_the_results": {"notes": ["By Löwdin's projections, Ga's p orbital along the axis of Vzz holds 0.36 electrons, and the two across it 0.38 each on average. These counts move charge from anions to cations, so they compare only between sites with like neighbours, and to about 0.03 electron. In our tests an imbalance of under 0.2 electron followed the gradient poorly."]}, "run_times": {"this_property": ["r²SCAN single point with electric field gradients (18 atoms, 245 k-points): 20 s on 4 vCPUs (AMD EPYC).", "r²SCAN single point (18 atoms, 245 k-points): 26 s on 4 vCPUs (AMD EPYC).", "Together these used 3.1 vCPU-minutes."]}}